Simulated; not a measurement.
{"material": "amorphous Hf₆₁La₃₉ oxynitride with 39% N", "nominal_atomic_percent": {"Hf": 24.3, "La": 15.54, "N": 23.46, "O": 36.7}, "how_its_cells_were_made": "The learned potential PET-MAD-S 1.6 cooled 6 melts of about 100 atoms (starting temperature 4400 to 4500 K) at 98 to 99 K/ps, with its pressure corrected to DFT's, to 45% of their starting temperature, and then to 300 K in a few ps. VASP, in r²SCAN+rVV10 without spin, then relaxed each glass's atoms and volume at 0 K. Springs kept the hot anions from pairing. So fast a quench leaves more disorder than a real glass has, and the composition may really crystallise or unmix.", "cells": 6, "density": {"method": "The volume that VASP's r²SCAN+rVV10 gave after the learned potential's quench.", "known_error": "It was 4% from the measured density (root mean square) in 45 oxide glasses and dense films.", "g_per_cm3": 8.24}, "thermal_conductivity": {"method": "Calculated by the harmonic theory of Allen and Feldman, in r²SCAN+rVV10 without spin, by our plane-wave PAW DFT code. That relaxed each cell's atoms again at its volume, to 0.003 eV/Å, and found its force constants by perturbation theory, at 500 eV and Γ. They were interpolated to 4×4×4 wavevectors, with the long-ranged forces of the Born charges. A mode's diffusivity sums its couplings to the others by the heat flux, and we gave that sum's delta function a Gaussian's standard deviation of 0.9 to 0.96 meV, which is four spacings of the lower half of the modes. The modes have Bose–Einstein statistics, and the structure is frozen at every temperature. Anharmonicity, the long free paths of sound waves, any electrons' heat and a film's interfaces are left out.", "known_error": "It usually reads low, and it failed its check on films. For about 55 bulk oxide glasses at room temperature, it gave a median 0.8 of the measured value, and 0.65 to 1.1 for eight in ten. About a quarter of those were measured as diffusivities, which we multiplied by our own heat capacities. For 19 oxide and nitride films the median was 0.8 too, but that range was 0.5 to 1.6, and it predicted the changes between one laboratory's films no better than assuming none. In–Zn and In–Ga–Zn oxides read 0.45 to 0.75, and no oxide of Hf or Zr could be checked. Other temperatures are nearly unchecked, and the cold values can be much lower still, as Si₃N₄'s was at 100 K.", "numerical_tests": "In tests on three to fourteen oxide cells each, other k-points, a higher cutoff or HSE06 moved the value at 300 K by under 2%. Twice the atoms moved Al₂O₃'s by 2%, and SiO₂'s by −1 ± 8%. VASP's force constants, with our own sum, agreed within 3% in two cells.", "cautions": ["Some of these results are doubtful; see the notes after them."], "at_300_k_w_per_m_k": 0.744, "its_standard_error_over_the_cells": 0.01, "by_cell_at_300_k_w_per_m_k": {"1": 0.738, "2": 0.759, "3": 0.695, "4": 0.735, "5": 0.745, "6": 0.789}, "thermal_diffusivity_at_300_k_mm2_per_s": 0.337, "by_temperature_w_per_m_k": {"100 K": 0.411, "150 K": 0.538, "200 K": 0.632, "250 K": 0.697, "300 K": 0.744, "400 K": 0.8, "500 K": 0.832, "600 K": 0.85}, "notes_on_the_results": {"cautions": ["In cell 1, some interpolated modes away from Γ are imaginary, and are left out."]}}, "minimum_thermal_conductivity": {"method": "Cahill and Pohl's formula, for comparison, with the speeds of sound from Voigt's averages of VASP's r²SCAN+rVV10 elastic constants. For those a learned potential proposed how the ions follow a strain.", "known_error": "For about 75 oxides and nitrides, the value at 300 K was a median 1.0 times the measured one, and 0.7 to 1.6 for eight in ten. Such cells' Young's moduli average about a fifth under the measured ones, so the speeds are probably a tenth low.", "longitudinal_and_transverse_speeds_km_per_s": [4.37, 2.26], "at_300_k_w_per_m_k": 0.76, "at_high_temperature_w_per_m_k": 0.82}, "thermodynamics": {"method": "Our harmonic sums over the same r²SCAN+rVV10 modes of our DFT code, at constant volume.", "known_error": "They weren't checked against measurements. They leave out anharmonicity, expansion, the glass transition and the configurational entropy.", "heat_capacity_j_per_g_k": {"100 K": 0.129, "150 K": 0.181, "200 K": 0.22, "250 K": 0.248, "300 K": 0.268, "400 K": 0.293, "500 K": 0.307, "600 K": 0.315}, "vibrational_entropy_at_300_k_j_per_k_and_mole_of_atoms": 23.6, "zero_point_energy_mev_per_atom": 59.8}, "vibrations": {"method": "Our sums over the same harmonic r²SCAN+rVV10 modes and Allen–Feldman diffusivities of our DFT code, with the cells pooled. A participation ratio is 1 where all atoms share a mode's energy equally.", "known_error": "They weren't checked against measurements. In four cells of various glasses, VASP's wavenumbers agreed within about 5 cm⁻¹ (root mean square). So small a cell describes the lowest band poorly, and overstates a localised mode's participation ratio.", "columns": ["per cent of the modes", "their mean diffusivity in mm²/s", "per cent of the conductivity at 300 K", "their mean participation ratio at Γ", "per cent of the infrared intensity at Γ, by the Born charges of every cell"], "by_wavenumber_per_cm": {"0 to 50": [3.2, 0.661, 7.8, 0.21, 0.3], "50 to 100": [11.2, 0.461, 19.0, 0.27, 1.3], "100 to 150": [12.8, 0.392, 18.2, 0.3, 2.4], "150 to 200": [10.7, 0.295, 11.1, 0.33, 4.5], "200 to 250": [7.7, 0.209, 5.5, 0.32, 7.7], "250 to 300": [6.6, 0.247, 5.2, 0.27, 13.2], "300 to 350": [6.8, 0.303, 6.3, 0.27, 14.8], "350 to 400": [6.6, 0.317, 6.0, 0.28, 13.7], "400 to 450": [6.3, 0.319, 5.3, 0.27, 9.9], "450 to 500": [6.1, 0.299, 4.5, 0.25, 7.7], "500 to 550": [5.6, 0.302, 3.8, 0.25, 6.8], "550 to 600": [4.9, 0.302, 3.1, 0.24, 7.1], "600 to 650": [3.4, 0.298, 1.9, 0.21, 4.1], "650 to 700": [2.7, 0.282, 1.3, 0.19, 1.9], "700 to 750": [2.3, 0.208, 0.7, 0.14, 1.7], "750 to 800": [2.0, 0.116, 0.3, 0.08, 1.4], "800 to 850": [0.9, 0.044, 0.0, 0.04, 0.8], "850 to 900": [0.4, 0.036, 0.0, 0.03, 0.6]}}, "dielectric_response": {"method": "Perturbation theory in r²SCAN+rVV10 by our DFT code, on a shifted 2×2×2 mesh, with the ions' part from the harmonic modes at Γ. One soft mode can dominate that part in a cell, so these are medians over every cell.", "known_error": "These weren't themselves checked against measurements. In 356 oxide cells both constants were a median 2% above those of a method in VASP, whose static constant erred by about 25% against measured oxides. That one was 1.6 to 1.8 times too high for five of nine films with much La or Zr, and only 0.4 to 0.6 of the four highest measured constants, those of Nb₂O₅, SrTa₂O₆, LaLuO₃ and a bismuth borate.", "electronic_dielectric_constant": 5.42, "static_dielectric_constant": 25.3, "mean_born_charges_e": {"Hf": 4.47, "La": 4.25, "N": -3.22, "O": -2.71}}, "run_times": ["r²SCAN+rVV10 relaxation, perturbation theory with a field and Allen–Feldman sums in our DFT code, 6 runs (98 to 103 atoms): 842 to 1,104 s each on 16 vCPUs (AMD EPYC)."]}